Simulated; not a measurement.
{"material": "amorphous As₂₇Te₄₉Se₂₄", "family": "infrared chalcogenide glasses", "design": {"base": "Te", "second": "Se", "second_percent": 24, "third": "As", "third_percent": 27, "fourth": null, "fourth_percent": 0}, "nominal_atomic_percent": {"As": 27.0, "Se": 24.0, "Te": 49.0}, "method": "One cell of this glass, which learned potentials quenched from the melt and DFT then relaxed. One cell's values scatter about the glass's. The melts were cooled under a load, which was chosen to bring six trial glasses near their measured densities. So fast a quench leaves more disorder than a real glass has, and the composition may really crystallise or unmix. VASP then calculated the cells in r²SCAN+rVV10 at one k-point, without spin. A cell counts as relaxed if no force is over 0.15 eV/Å. A learned potential proposes how the ions follow a strain or a field, and directions in which it slides are pinned. That can leave one cell's modulus a fifth too high. The moduli are Voigt's averages, an upper bound. Neighbours are counted within 0.4 Å of the sum of their covalent radii but not across four-membered rings, and their means are over the atoms. The mean bond length averages each kind of bond's median. The formation energy is from the elements' crystals and molecules, whose runs had their own cutoff and k-meshes, with no correction. The electrons' responses are plain r²SCAN's. The spectrum is of independent electrons on a finer mesh, with the empty bands raised by HSE06's shift. Tauc's line is fitted where α is 100,000 to 400,000 per cm. The index is at 1550 nm, from that spectrum alone. The index leaves out the defects' absorption, below the Tauc gap or under 0.25 eV in r²SCAN. A nearly gapless cell's index can be a fifth from the others'.", "check_against_measurements": {"summary": "Against measurements on chalcogenide films and glasses, this method's mean error, and its root-mean-square error in a change, were: density 3% low and 4% (32 cases, and 1 with no value); Young's modulus 14% low and 20% (32 cases); index 7% high and 11% (18 cases); dielectric constant κ 4% high and 24% (8 cases, and 2 with no value); Tauc gap 22% low and 29% (27 cases). Over amorphous materials of all sorts, they were 1% high and 2% for 50 bond lengths, and 1% high and 13% for 53 coordination numbers. Between like materials the Tauc gap did no better than predicting no change. There were too few cases to judge dielectric constant κ. No formation energy or thermal conductivity was compared.", "properties": {"density": {"bar": "met", "least_change_taken_as_resolved": "10%"}, "Young's modulus": {"bar": "missed, with an error in a change of 20%, against a bar of 13% and 44% for predicting no change", "least_change_taken_as_resolved": "22%"}, "refractive index": {"bar": "missed, with an error in a change of 11%, against a bar of 3.5% and 22% for predicting no change", "least_change_taken_as_resolved": "13%"}, "mean bond length": {"bar": "missed, with an error in a change of 2.7% among films, against a bar of 2% and 22% for predicting no change", "least_change_taken_as_resolved": "4%"}, "mean coordination number": {"bar": "missed, with an error in a change of 13% (15% among films), against a bar of 10% and 69% for predicting no change", "least_change_taken_as_resolved": "17%"}}, "failed": {"Tauc gap, between like materials": "an error in a change of 29%, against a bar of 9% and 24% for predicting no change"}}, "atoms_in_the_cell": {"As": 26, "Se": 23, "Te": 47}, "density_g_per_cm3": 5.174, "youngs_modulus_gpa": 15.096, "mean_coordination": 2.354, "mean_bond_length_angstrom": 2.617, "formation_energy_ev_per_atom": 0.063, "bulk_modulus_gpa": 13.756, "shear_modulus_gpa": 5.731, "failures": [], "structure_from_the_learned_potential": {"cubic_cell_side_angstrom": 14.583, "positions_angstrom": {"As": [[6.582, 13.362, 2.696], [10.846, 2.157, 1.826], [1.226, 7.318, 1.754], [2.109, 8.618, 11.197], [1.082, 9.839, 9.294], [11.949, 8.585, 12.617], [6.911, 5.104, 14.416], [11.626, 2.974, 4.1], [7.892, 12.733, 0.662], [1.902, 5.803, 12.962], [10.203, 2.36, 7.104], [14.531, 2.029, 14.046], [0.349, 0.995, 6.216], [13.232, 3.213, 8.971], [4.432, 2.848, 4.056], [6.549, 11.354, 4.215], [6.515, 12.033, 11.586], [11.23, 4.538, 6.403], [12.477, 11.27, 10.293], [7.908, 1.924, 4.722], [6.294, 3.205, 11.479], [4.978, 9.634, 8.967], [13.89, 3.871, 3.575], [3.693, 9.83, 3.148], [9.232, 7.254, 7.109], [5.552, 3.017, 7.541]], "Se": [[12.52, 0.575, 1.151], [11.113, 2.112, 9.307], [8.268, 3.93, 12.839], [4.262, 2.075, 9.337], [12.051, 3.93, 0.717], [10.845, 6.027, 8.369], [7.149, 7.5, 14.072], [6.475, 2.538, 2.807], [4.982, 5.131, 11.586], [5.414, 9.848, 11.327], [12.577, 8.843, 10.294], [4.229, 11.52, 4.938], [3.062, 11.049, 8.501], [11.725, 1.106, 5.609], [6.02, 9.647, 2.574], [2.772, 0.664, 6.394], [0.606, 6.716, 11.155], [0.242, 5.81, 0.114], [4.562, 13.491, 11.592], [6.197, 11.532, 13.955], [0.258, 11.727, 10.558], [14.416, 9.273, 1.486], [6.44, 1.036, 6.453]], "Te": [[8.799, 14.143, 3.886], [12.612, 14.309, 11.795], [0.316, 11.171, 4.55], [3.7, 0.482, 0.278], [10.09, 10.482, 12.852], [5.688, 6.59, 5.577], [13.706, 13.366, 3.024], [11.455, 11.639, 2.35], [12.081, 11.222, 7.659], [2.95, 11.989, 1.813], [1.464, 1.477, 1.574], [11.422, 12.786, 13.906], [9.503, 9.425, 1.39], [2.771, 10.958, 13.875], [3.553, 8.083, 0.633], [9.078, 14.434, 12.092], [10.837, 6.27, 1.191], [9.018, 5.277, 5.291], [0.569, 14.366, 12.848], [9.176, 9.131, 4.155], [3.271, 5.372, 6.162], [8.503, 5.076, 1.994], [4.92, 6.291, 2.479], [2.042, 7.865, 5.665], [3.592, 0.336, 4.002], [7.9, 11.572, 7.961], [13.295, 3.706, 11.536], [3.023, 4.173, 2.27], [3.633, 7.45, 9.427], [0.339, 3.69, 5.96], [12.986, 6.461, 3.851], [0.274, 1.117, 8.858], [6.881, 6.583, 8.356], [9.645, 9.72, 9.076], [9.653, 13.679, 8.483], [4.36, 2.96, 13.492], [7.677, 0.635, 14.337], [7.69, 0.638, 9.721], [10.411, 6.484, 12.029], [0.056, 12.383, 6.992], [3.923, 14.018, 9.163], [11.926, 9.814, 4.462], [7.749, 3.884, 8.874], [0.08, 10.19, 13.697], [1.604, 3.252, 12.164], [14.059, 7.263, 6.334], [8.035, 7.838, 11.698]]}}, "structure_relaxed_by_dft": {"cubic_cell_side_angstrom": 14.633, "positions_angstrom": {"As": [[6.44, 13.599, 2.556], [10.895, 2.358, 1.807], [1.182, 7.374, 1.712], [2.329, 8.649, 11.208], [1.239, 9.803, 9.287], [12.072, 8.23, 12.42], [6.706, 5.27, 14.509], [11.727, 2.924, 4.115], [7.976, 12.841, 0.71], [2.05, 5.703, 12.914], [10.149, 2.468, 7.082], [14.049, 1.701, 14.47], [0.209, 0.694, 6.291], [13.329, 3.127, 8.974], [4.061, 2.865, 4.285], [6.617, 11.514, 3.983], [6.712, 12.343, 11.677], [11.51, 4.489, 6.473], [12.539, 11.076, 10.328], [7.659, 2.222, 4.796], [6.181, 3.149, 11.746], [5.151, 9.902, 8.957], [14.123, 3.341, 3.535], [3.751, 9.908, 3.035], [9.691, 7.396, 7.055], [5.548, 3.311, 7.603]], "Se": [[12.304, 0.426, 1.12], [11.081, 2.283, 9.307], [8.097, 3.832, 13.147], [4.114, 2.358, 9.314], [12.219, 4.1, 0.92], [11.066, 5.981, 8.403], [7.133, 7.59, 13.904], [6.126, 2.727, 2.984], [5.055, 5.18, 11.756], [5.745, 10.135, 11.293], [12.612, 8.64, 10.09], [4.441, 11.441, 4.961], [3.137, 11.176, 8.594], [11.571, 1.045, 5.599], [6.04, 9.822, 2.282], [2.594, 0.038, 6.428], [0.843, 6.743, 11.099], [0.39, 5.778, 0.077], [4.706, 13.747, 11.703], [6.284, 11.716, 13.986], [0.266, 11.563, 10.658], [14.31, 9.246, 1.376], [6.26, 1.27, 6.553]], "Te": [[8.481, 14.471, 3.991], [12.476, 13.864, 12.013], [0.455, 11.285, 4.606], [3.392, 0.375, 0.114], [10.078, 10.012, 12.734], [5.874, 6.568, 5.128], [13.852, 13.329, 3.065], [11.345, 12.267, 3.762], [12.036, 11.404, 7.727], [2.769, 11.993, 1.685], [1.314, 1.305, 1.717], [11.315, 12.214, 13.969], [9.441, 9.318, 1.594], [2.647, 10.868, 13.816], [3.548, 8.198, 0.574], [9.353, 0.661, 12.236], [10.523, 6.78, 1.15], [9.755, 5.731, 5.016], [0.376, 14.244, 13.121], [9.429, 9.418, 4.368], [3.502, 5.844, 6.236], [8.428, 5.204, 1.953], [4.733, 6.178, 2.347], [2.039, 8.192, 5.712], [3.533, 0.261, 4.083], [7.948, 11.842, 8.067], [13.324, 3.602, 11.556], [2.76, 4.048, 2.298], [4.095, 7.599, 9.554], [0.663, 3.306, 5.861], [13.443, 5.908, 3.379], [0.062, 0.874, 8.945], [7.18, 6.807, 7.98], [9.656, 9.969, 9.126], [9.658, 13.984, 8.534], [4.281, 2.932, 13.664], [7.812, 0.71, 14.512], [7.779, 0.904, 9.892], [10.517, 6.085, 12.02], [0.06, 12.276, 7.158], [3.987, 14.392, 9.334], [12.28, 9.735, 4.514], [7.785, 4.151, 8.823], [14.602, 9.98, 13.586], [1.445, 3.193, 12.302], [14.212, 7.009, 5.85], [8.115, 7.326, 11.581]]}}, "run_times": ["melt and quench on a learned NEP in LAMMPS, and an anneal on PET-MAD-S 1.6, 6 runs (96 to 104 atoms): 945 to 1,621 s each on 4 vCPUs (AMD EPYC).", "r²SCAN+rVV10 relaxation in VASP, 6 runs (96 to 104 atoms): 934 to 2,341 s each on 16 vCPUs (AMD EPYC, Intel Xeon).", "r²SCAN response to a field in VASP, with no result, 2 runs: 112 to 142 s each on 16 vCPUs (AMD EPYC, Intel Xeon).", "r²SCAN+rVV10 elastic constants in VASP, 5 runs (96 to 104 atoms): 897 to 1,914 s each on 16 vCPUs (AMD EPYC, Intel Xeon).", "HSE06 levels in VASP, 4 runs (96 to 104 atoms): 181 to 310 s each on 16 vCPUs (AMD EPYC).", "r²SCAN optical spectrum in VASP, 4 runs (96 to 104 atoms): 344 to 1,093 s each on 16 vCPUs (AMD EPYC, Intel Xeon).", "r²SCAN response to a field in VASP, 2 runs (96 to 104 atoms): 5,942 to 6,914 s each on 16 vCPUs (AMD EPYC, Intel Xeon).", "r²SCAN+rVV10 elastic constants in VASP, with no result: 1,564 s on 16 vCPUs (AMD EPYC)."]}